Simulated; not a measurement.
{"formula": "BeTe", "space_group": "F-43m", "property": "point defect", "of": {"defect": "interstitial Te"}, "method": {"name": "r²SCAN supercell at one k-point, searched from several starting structures in PBEsol, corrected for its size, and set against HSE06's band edges", "program": "VASP 6.6.1, with our DFT code for the band edges and the permittivity, and pydefect 0.10.1 for the correction", "known_error": "This sort of defect wasn't checked systematically, but donors' levels deeper than 0.1 eV were 0.4 eV from measured ones on average, and anion vacancies' 0.6 eV; formation energies were 0.5 eV off for Schottky and Frenkel pairs, nearly all in halides, and a like calculation of neutral oxygen vacancies was 0.8 eV off."}, "notes": ["The remaining notes are on the crystal's structure and ground state.", "The gap in r²SCAN is typically 20 to 30% too narrow, by our tests.", "With spin–orbit coupling a gap in r²SCAN is usually too narrow, so it needn't be nearer the real one than the gap without."], "caution": "Some of these results are doubtful; see the notes after them.", "structure": {"cell": {"a": 5.658}, "sites": [["Be", "4a", 0, 0, 0], ["Te", "4c", 0.25, 0.25, 0.25]], "relaxed_in": "r²SCAN", "starting_structure": "a calculated one from the Materials Project"}, "values": {"host_band_gap_eV": 2.7, "stable_charges": [2, 1, 0], "transition_levels": [{"charges": "+2/+1", "above_valence_band_eV": 0.23, "below_conduction_band_eV": 2.47}, {"charges": "+1/0", "above_valence_band_eV": 0.43, "below_conduction_band_eV": 2.26}], "formation_energy_with_fermi_level_at_valence_band_top_eV": {"+2": 3.73, "+1": 3.96, "0": 4.39, "-1": 7.75, "-2": 10.14}, "formation_energy_with_fermi_level_in_mid_gap_eV": 4.39, "growth_for_these_energies": {"favours_the_defect": "most", "chemical_potentials_from_elements_at_0_K_eV": {"Te": 0.0}, "in_equilibrium_with": ["elemental Te"]}, "opposite_growth": {"chemical_potentials_from_elements_at_0_K_eV": {"Te": -0.93}, "in_equilibrium_with": ["elemental Be"], "adds_to_formation_energy_eV": 0.93}, "unpaired_electrons": {"+2": 0, "+1": 1, "0": 0}, "capture_of_a_carrier": {"charge_before": 1, "captures": "electron", "zero_phonon_line_eV": 2.26, "relaxation_energy_eV": 0.14, "mean_phonon_energy_meV": 49, "huang_rhys_factor": 2.8, "classical_barrier_to_nonradiative_capture_eV": 8.25, "emission_peak_if_radiative_eV": 2.13, "emission_width_at_300_K_eV": 0.22}}, "ground_state": {"method": "r²SCAN", "program": "our DFT code", "energy_above_hull_meV_per_atom": 0, "magnetic_order": "none"}, "notes_on_the_results": {"notes": ["Charges from +2 to −2 were calculated, in a supercell of 54 atoms whose images lie 12.0 Å apart. There, at one mean-value k-point, away from Γ, VASP relaxed 20 defect structures with PBEsol, and then, with r²SCAN, the best at each charge that the defect held. A relaxation stops, often at its first step in the second functional, once it is predicted to gain under 4 meV more in the first or 8 meV in the second, and that gain is counted. One that runs out of steps may have up to 50 meV left. The size correction (after Kumagai and Oba) uses a static permittivity of 8.2.", "Aligned by the mean electrostatic potential, HSE06's valence-band top lies 0.29 eV below r²SCAN's, and its conduction-band bottom 0.04 eV above r²SCAN's, whose gap is 2.37 eV with the supercell's settings. These values leave out spin–orbit coupling, which narrows the ground state's gap by 0.29 eV. Unless it is said below, a deep level stays put while those edges move, so its depth changes by that edge's shift.", "No negative state was found to be stable in the gap (though the crossing (0/−2) lies only 0.18 eV inside the conduction band).", "At a charge of 0, it has 3 Be at 2.25 to 2.66 Å and 1 Te at 2.65 Å, and one Te atom has moved 1.3 Å away from it. At a charge of +1, with one unpaired electron and 58% of the atoms' spin on two Te, it has 3 Be at 2.28 to 2.74 Å and 1 Te at 2.66 Å, and one Te atom has moved 1.4 Å away from it. At a charge of +2, it has 1 Be at 2.23 Å, and one Be atom has moved 1.2 Å away from it.", "At a charge of −2 it or the atoms near it can rearrange, but the best such structure that was found misses being stable by 0.35 eV where it comes nearest: it has 3 Be at 2.31 to 2.42 Å, and one Te atom has moved 1.6 Å away from it.", "At a charge of +1 the defect can capture an electron from the conduction-band bottom, which frees 2.26 eV. The atoms then move, by 1.1 amu^½ Å in mass-weighted distance, and give 0.14 eV to phonons, so the emission peaks at 2.13 eV. Of that relaxation, 0.05 eV is the correction for the cell's size, mostly for the ions' polarisation beyond it. The motion and its forces are only those within the cell. By the forces that set off that motion, the phonons' mean energy is 49 meV, and so the Huang–Rhys factor is 2.8. That makes the band 0.19 eV wide at half its height in the cold, and 0.22 eV at 300 K. The two states' parabolas cross 8.2 eV up, which is the classical barrier to capture without light. Any error in HSE06's gap passes into these energies. Stiff modes rule the phonons' mean energy, so the Huang–Rhys factor is a lower bound. In our tests in GaN, this method's emission peaks were 0.15 to 0.9 eV too low.", "That near the valence-band top, and at so high a charge, (+2/+1) may not lie in the gap at all, given the error of the correction for the cell's size.", "The level (+2/+1) lies inside r²SCAN's own valence band, and would leave the gap if it moved with that edge to HSE06's. The charge +1 is stable by only 0.10 eV, which is within this method's error, so it may not be stable at all. Each charge's spin was chosen in PBEsol, at a k-point that splits degenerate levels, so a higher one may be the true one. Only the nearest neighbours are listed, so longer bonds may be left out. HSE06 often makes so wide a gap too narrow, by a few tenths of an eV or, in the widest, by over 2 eV, so levels may lie further from one edge or both than is given, and one just inside the true gap may be missed. The edges' error also passes into the formation energies of charged states, and of those with a shallow or localised carrier."]}, "run_times": {"this_property": ["Our DFT code, r²SCAN single point (2 atoms, 6×6×6 k-mesh): 3 s on 4 vCPUs (Intel Xeon).", "Our DFT code, HSE06 single point (2 atoms, 6×6×6 k-mesh): 4 s on 16 vCPUs (Intel Xeon).", "Our DFT code, r²SCAN single point with band energies (2 atoms, 7×7×7 k-mesh, bands at 4 k-points): 6 s on 4 vCPUs (Intel Xeon).", "Our DFT code, r²SCAN DFPT Γ-point phonons, permittivity and Born charges with their ground state (2 atoms, 6×6×6 k-mesh, 6×6×6 k-mesh for the density and further k-points of its own for the field's response): 9 s on 4 vCPUs (Intel Xeon).", "pydefect, finite-size charge corrections, 19 runs: 2 to 3 s each on 4 vCPUs (AMD EPYC), summing to 40 s.", "Its runs, timed or not, include those on the perfect crystal, and any on an element, but not those behind its hull of competing phases."]}}